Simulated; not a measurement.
{"formula": "CsYCdSe3", "space_group": "Cmcm", "property": "relaxed structure and ground state", "method": {"name": "LDA", "program": "dft", "in_general": "The crystal is relaxed with density functional theory in a plane-wave PAW code, using LDA, the local density approximation, with spin. DFT starts from a learned potential's guess (PET-MAD or PET-OMat) where that lies near the starting structure, and from the starting structure too where the guess goes far. A few collinear magnetic orders are tried wherever a moment survives, and the relaxation keeps the starting symmetry unless such an order lowers it. All this is at 0 K, for perfectly ordered crystals, without zero-point energy, spin–orbit coupling, a Hubbard U or long-range dispersion forces.", "caveats": ["Its PAW files were made for PBE, and in tests two programs' LDA formation energies typically differed by 0.01 eV per atom, and by 0.02 in oxides."]}, "values": {"volume_Å3_per_atom": 29.05, "density_g_per_cm3": 5.44, "formation_energy_eV_per_atom": -1.392, "band_gap_eV": 2.03, "least_direct_gap_eV": 2.05, "magnetic_order": "none"}, "structure": {"cell": {"a": 4.165, "b": 15.457, "c": 10.831}, "sites": [["Cs", "4c", 0, 0.2555, 0.25], ["Y", "4a", 0, 0, 0], ["Cd", "4c", 0, 0.541, 0.25], ["Se", "4c", 0, 0.9372, 0.25], ["Se", "8f", 0, 0.3774, 0.5444]], "relaxed_in": "LDA", "starting_structure": "a measured one from the Crystallography Open Database", "before_relaxation": {"space_group": "Cmcm", "cell": {"a": 4.239, "b": 15.819, "c": 11.064}, "sites": [["Cs", "4c", 0, 0.2576, 0.25], ["Y", "4a", 0, 0, 0], ["Cd", "4c", 0, 0.5423, 0.25], ["Se", "4c", 0, 0.9408, 0.25], ["Se", "8f", 0, 0.3796, 0.5451]]}}, "measured": ["Measured at 153 K: a = 4.239 Å, b = 15.819 Å and c = 11.064 Å (Mitchell et al., Inorganic Chemistry, 2003; COD 4313788). The relaxed volume is 6.0% smaller. In the measured cell, the relaxed fractional coordinates put every atom within 0.06 Å of its measured place."], "notes_on_the_results": {"notes": ["Relaxed CsYCdSe₃: space group Cmcm, 12 atoms in the primitive cell, 29.05 Å³ per atom, 5.44 g/cm³", "Neighbours: Cs has 8 Se (2 at 3.50, 4 at 3.68 and 2 at 3.70 Å). Y has 6 Se (4 at 2.86 and 2 at 2.88 Å) [YSe₆ octahedron, angles 86 to 94°]. Cd has 4 Se (2 at 2.56 and 2 at 2.63 Å) [CdSe₄ tetrahedron, angles 105 to 121°]. Se1 has 2 Cd at 2.63 Å, 2 Y at 2.88 Å and 2 Cs at 3.50 Å. Se2 has 1 Cd at 2.56 Å, 2 Y at 2.86 Å and 3 Cs (2 at 3.68 and 1 at 3.70 Å). The shortest Y–Cd distance is 3.47 Å and Cs–Cd 3.92 Å.", "Formation energy: −1.392 eV per atom, from bcc Cs (space group Im-3m), hcp Y (space group P6_3/mmc), hcp Cd (space group P6_3/mmc) and trigonal Se (space group P3_121).", "Magnetism: no moments survive from a start with parallel spins.", "Band gap (LDA): 2.03 eV, indirect, from Γ to the zone-boundary point k = (0, 1, 0). The least direct gap is 2.05 eV, at Γ. Here k is in the reciprocal axes of the conventional cell."]}, "run_times": {"this_calculation": ["LDA single point, 2 runs (12 atoms): 13 s (48 k-points, spin-polarised) and 13 s (120 k-points) on 4 vCPUs (AMD EPYC).", "LDA relaxation (12 atoms, 48 k-points, 7 steps): 17 s on 4 vCPUs (AMD EPYC).", "LDA single point with band energies, 2 runs (12 atoms, 48 k-points): 14 s (bands at 8 k-points) and 23 s (bands at 52 k-points) on 4 vCPUs (AMD EPYC).", "Together these used 5.3 vCPU-minutes."]}}